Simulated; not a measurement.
{"formula": "InZrCl5", "space_group": "C2/c", "property": "relaxed structure and formation energy", "method": {"name": "r²SCAN+rVV10", "program": "dft"}, "notes": ["The hull is built from a list of measured and predicted phases of these elements, in the same method. Most of those were relaxed by a learned potential and then loosely by DFT, which in a few left the potential's cell as it was.", "In our tests the cohesive energies of 22 transition metals missed by 0.4 eV per atom on average, and a compound carries its elements' errors in proportion.", "A label such as Cl1 counts that element's sites, in the structure's order.", "The formation energy is relative to fcc In, ω-Zr (lower in r²SCAN+rVV10 than its usual form) and Cl₂ molecules.", "Our list of phases has no other structure of this formula, so none was compared.", "The gap of a halide in r²SCAN+rVV10 is typically 25 to 35% too narrow, by our tests."], "caution": "Some of these results are doubtful; see the notes after them.", "values": {"formation_energy_eV_per_atom": -1.793, "energy_above_hull_meV_per_atom": 70, "cohesive_energy_eV_per_atom": 3.96, "band_gap_eV": 2.24, "gap_is_direct": false, "least_direct_gap_eV": 2.34, "density_g_per_cm3": 3.25, "volume_Å3_per_atom": 27.94, "magnetic_order": "none", "dimensions_of_bonding": 3, "is_polar": false, "nearest_neighbours_Å": {"Zr–Cl": 2.41, "In–Cl": 3.08}, "neighbours": {"In": "7 Cl at 3.08 to 3.39 Å [3 more Cl at 3.96 to 4.00 Å]", "Zr": "6 Cl (2 at 2.41, 2 at 2.44 and 2 at 2.60 Å) [ZrCl₆ octahedron]", "Cl1": "2 Zr at 2.60 Å (165° apart) and 1 In at 3.24 Å", "Cl2": "1 Zr at 2.44 Å and 2 In at 3.08 and 3.35 Å", "Cl3": "1 Zr at 2.41 Å and 1 In at 3.39 Å (Zr–Cl–In 129°)"}, "lowest_mixture_of_other_formulas": [{"formula": "In2ZrCl6", "space_group": "P4/mnc", "share_of_atoms": 0.643, "formation_energy_eV_per_atom": -1.697, "structure_is_by_analogy": true}, {"formula": "ZrCl4", "space_group": "P2/c", "share_of_atoms": 0.357, "formation_energy_eV_per_atom": -2.161, "structure_is_from": "the Materials Project"}], "energy_above_that_mixture_meV_per_atom": 70}, "structure": {"cell": {"a": 11.521, "b": 7.237, "c": 10.298, "beta": 114.35}, "sites": [["In", "4e", 0, 0.4934, 0.25], ["Zr", "4a", 0, 0, 0], ["Cl", "4e", 0, 0.0463, 0.25], ["Cl", "8f", 0.1147, 0.2926, 1.0336], ["Cl", "8f", 0.1967, 0.168, 0.6147]], "relaxed_in": "r²SCAN+rVV10", "before_relaxation": {"source": "a calculated one from the Alexandria database", "space_group": "C2/c", "cell": {"a": 11.932, "b": 8.541, "c": 10.054, "beta": 113.2}, "sites": [["In", "4e", 0, 0.4702, 0.25], ["Zr", "4a", 0, 0, 0], ["Cl", "4e", 0, 0.074, 0.25], ["Cl", "8f", 0.0704, 0.2701, 0.9895], ["Cl", "8f", 0.2103, 0.0891, 0.6169]]}}, "notes_on_the_results": {"notes": ["DFT reaches this structure both by itself and after a learned potential has taken the relaxation's first steps. No distortion of lower symmetry was looked for, except any that an order of spins or orbitals brings, so the crystal may be unstable against one.", "The crystal's relaxation moved far from the starting structure.", "Through its 7 Cl, In shares edges with 2 In and 2 Zr, and corners with 4 Zr. Through its 6 Cl, Zr shares edges with 2 In, and corners with 4 In and 2 Zr (Zr–Cl–Zr 165°).", "No moments survive from a start with parallel spins.", "The band gap is indirect, from a point near k = (0.67, 0, 0.19) to Γ. The least direct gap lies at Γ. Here k is in the reciprocal axes of the conventional cell."], "on_the_method": {"known_error": "On compounds with a large volume per atom in our tests, it missed measured formation enthalpies by 0.06 eV per atom and volumes by 1.7% on average. Its competing phases and elements may have used any of our builds. Put on one zero, their energies agreed within 0.13 meV per atom in nine of ten, but about one magnetic run in fifty ended in another state."}}, "run_times": {"relaxation_and_ground_state": ["The learned potential PET-MAD, first guess at the structure, which DFT may not use (14 atoms): 9 s on 4 vCPUs (Intel Xeon).", "r²SCAN+rVV10 single point (14 atoms, 30 k-points, spin-polarised): 10 s on 16 vCPUs (Intel Xeon).", "r²SCAN+rVV10 single point (14 atoms, 18 k-points, spin-polarised): 17 s on 4 vCPUs (Intel Xeon).", "r²SCAN+rVV10 relaxation, 5 runs (14 atoms): from 6 s (18 k-points, 2 steps) to 20 s (98 k-points, 2 steps) on 16 vCPUs (Intel Xeon), summing to 58 s.", "r²SCAN+rVV10 single point with band energies, 2 runs (14 atoms, 30 k-points): 8 s (bands at 73 k-points) and 8 s (bands at 30 k-points) on 16 vCPUs (Intel Xeon).", "r²SCAN+rVV10 single point with band energies (14 atoms, 30 k-points, bands at 15 k-points): 18 s on 4 vCPUs (Intel Xeon).", "Together these used 25 vCPU-minutes."]}}